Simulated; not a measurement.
{"material": "Zn(0001) on LaGaO₃(120) (orthorhombic perovskite structure)", "family": "metal films on oxides and halides", "design": {"metal": "Zn(0001)", "substrate": "LaGaO3(120)"}, "interface": "Zn(0001) on LaGaO₃(120) (orthorhombic perovskite structure)", "metal_structure": "hcp", "model": "A clean film on a clean face, at 0 K. It is strained to a common cell with at least six of its atoms to a layer, and never to a smaller one or a multiple of that, even where the two lattices match, so it usually meets the face at many different sites. The work of adhesion is the work to part them, or twice the metal's surface energy if that is less. The contact angle follows from it by the Young–Dupré equation.", "method": "r²SCAN+rVV10 with PAW at 450 eV, in the DFT code. The learned potential PET-MAD searched for the face's reconstruction and the film's placing, and DFT relaxed the lowest that it found, with the ceramic's lower half held and the film's outer layers rigid. There is no dipole correction. Each material's crystal and surface energy, and an insulator's band edges, were calculated once beforehand, and aren't among this design's timed runs.", "check_against_measurements": {"summary": "The work of adhesion was compared with published wetting, mostly read at second hand (Harding 1970, Ogino 1973, Li 1992, Gladkikh 2015, and others). Nearly all is of liquid drops, whose works were divided by 0.78, the median ratio of the liquids' measured tensions to the calculated surface energies. On 46 pairs, changes were 0.73 J/m² off, against 0.84 for predicting none, but changes of substrate alone were no better than predicting none, and Fe, Co and Ni on silica came out about 1 J/m² too low. So the least change is supported only for a change of metal. A single contact angle, fitted to all pairs, does better, at 0.60. Pairs that reacted in the laboratory were left out, though some are allowed here, such as Ti on MgO. The angle was not scored, and the height and the barrier are unchecked. Three pairs that were found later, on Y₂O₃ and BaTiO₃, were missed by 0.4 to 0.6 J/m², and leave those figures nearly as they are. Only 16 of the listed crystals were compared, so the rest are unchecked, as are films of Sb, Bi and compounds.", "properties": {"work of adhesion": {"bar": "missed, with an error in a change of 0.73 J/m² where at most 0.45 was allowed, and 73% of signs right where 80% were needed", "least_change_taken_as_resolved": "0.8 J/m²"}}, "failed": {"a work of adhesion's change between two substrates": "an error in a change of 0.68 J/m², against a bar of 0.45 and 0.60 for predicting no change"}}, "work_of_adhesion_J_per_m2": 0.82, "work_to_part_J_per_m2": 0.82, "work_to_part_before_sides_relax_J_per_m2": 1.49, "work_to_part_by_PET_MAD_J_per_m2": 0.58, "given_back_as_sides_relax_J_per_m2": {"film": 0.28, "ceramic": 0.39}, "contact_angle_degrees": 65, "metal_surface_energy_J_per_m2": 0.58, "ceramic_surface_energy_mean_of_both_faces_J_per_m2": 1.56, "first_layer_above_highest_ceramic_atom_angstrom": 1.98, "first_layer_to_nearest_ceramic_atom": {"Zn–O": {"least_angstrom": 2.0, "mean_angstrom": 2.76, "film_atoms": 12, "film_atoms_near_the_least": 5, "near_means_within_angstrom": 0.35}, "Zn–La": {"least_angstrom": 3.13, "mean_angstrom": 3.56, "film_atoms": 12, "film_atoms_near_the_least": 4, "near_means_within_angstrom": 0.35}, "Zn–Ga": {"least_angstrom": 2.84, "mean_angstrom": 3.43, "film_atoms": 12, "film_atoms_near_the_least": 5, "near_means_within_angstrom": 0.35}}, "in_the_top_angstrom_of_a_cell_of_the_bare_face": "2 O and 1 La", "area_angstrom2": 74.0, "film_principal_strains": [0.0521, -0.0127], "angle_as_laid_between_film_shortest_in_plane_bond_and_face_shortest_repeat_degrees": 0.0, "k_mesh": [5, 2, 1], "electron_barrier_with_HSE06_edges_eV": 2.07, "ceramic_HSE06_gap_on_its_mesh_eV": 5.53, "barrier_range_over_the_middle_atoms_eV": 0.52, "barrier_definition": "The bulk's HSE06 conduction edge, lined up on the electrostatic potential at the slab's middle atoms, less the slab's r²SCAN+rVV10 Fermi level. The range is the span of those atoms' line-ups. That span is between single sites of a thin, relaxed slab, and isn't the mean's error. In 173 test designs the innermost atoms alone moved the mean by at most about 0.25 eV.", "bulk_HSE06_and_r2SCAN_edges_seconds_on_16_CPUs": 175, "crystals": ["LaGaO₃ is indexed in Pnma, with a = 5.481 Å, b = 7.755 Å, c = 5.508 Å, as DFT relaxed it. It started from the Crystallography Open Database's entry 1526869, which PET-MAD relaxed first."], "structure_relaxed_by_PET_MAD": {"cell_angstrom": [[0.0, 5.508, 0.0], [-13.428, 0.0, 0.0], [0.0, 0.0, 29.487]], "elements": ["O", "O", "La", "O", "Ga", "Ga", "O", "La", "O", "O", "O", "O", "La", "O", "Ga", "Ga", "O", "La", "O", "O", "O", "O", "La", "O", "Ga", "Ga", "O", "La", "O", "O", "O", "O", "La", "O", "Ga", "Ga", "O", "La", "O", "O", "O", "O", "La", "O", "Ga", "Ga", "O", "La", "O", "O", "O", "O", "La", "O", "Ga", "Ga", "O", "La", "O", "O", "Zn", "Zn", "Zn", "Zn", "Zn", "Zn", "Zn", "Zn", "Zn", "Zn", "Zn", "Zn", "Zn", "Zn", "Zn", "Zn", "Zn", "Zn", "Zn", "Zn", "Zn", "Zn", "Zn", "Zn", "Zn", "Zn", "Zn", "Zn", "Zn", "Zn", "Zn", "Zn", "Zn", "Zn", "Zn", "Zn", "Zn", "Zn", "Zn", "Zn", "Zn", "Zn", "Zn", "Zn", "Zn", "Zn", "Zn", "Zn"], "positions_angstrom": [[-12.5, 0.548, 5.5], [-5.732, 4.667, 5.714], [-1.047, 5.444, 6.384], [-7.574, 2.326, 6.558], [-11.152, 5.506, 6.522], [-4.421, 0.019, 6.577], [-0.87, 3.146, 6.55], [-7.69, 0.042, 6.486], [-3.196, 1.364, 6.61], [-9.814, 4.277, 6.776], [-10.318, 1.453, 7.332], [-3.433, 4.195, 7.437], [-12.398, 2.671, 7.899], [-5.589, 0.497, 8.012], [-2.248, 2.703, 7.809], [-8.956, 2.759, 7.796], [-12.283, 5.054, 8.016], [-5.59, 2.873, 7.903], [-1.051, 1.226, 8.467], [-7.623, 4.105, 8.588], [-8.114, 1.268, 8.983], [-1.228, 4.042, 9.093], [-10.095, 0.018, 9.54], [-3.394, 2.343, 9.405], [-6.724, 0.02, 9.611], [-0.018, 5.489, 9.59], [-10.064, 3.145, 9.445], [-3.258, 5.47, 9.649], [-12.252, 1.498, 10.022], [-5.337, 4.251, 10.165], [-5.854, 1.506, 10.582], [-12.384, 4.223, 10.689], [-7.936, 2.748, 10.978], [-1.126, 0.343, 11.17], [-11.194, 2.753, 11.082], [-4.47, 2.76, 11.049], [-7.763, 5.158, 11.256], [-1.069, 2.756, 11.129], [-9.96, 1.344, 11.593], [-3.118, 3.987, 11.711], [-3.56, 1.278, 12.05], [-10.091, 4.087, 12.134], [-5.636, 0.077, 12.724], [-12.243, 2.335, 12.798], [-2.206, -0.047, 12.816], [-8.93, 5.577, 12.809], [-5.537, 3.227, 12.794], [-12.313, 5.456, 12.818], [-7.828, 1.629, 13.201], [-0.946, 4.084, 13.257], [-1.267, 1.43, 13.688], [-7.867, 4.325, 14.017], [-3.377, 2.675, 14.086], [-10.208, 0.471, 14.204], [-6.742, 2.753, 14.234], [-0.066, 2.796, 14.336], [-3.472, 5.051, 14.214], [-10.081, 2.832, 14.15], [-5.438, 1.483, 14.73], [-12.094, 4.012, 14.796], [-9.946, 5.926, 16.247], [-12.104, 7.34, 16.978], [-5.578, 6.231, 16.56], [-7.892, 7.468, 16.899], [-9.961, 8.98, 17.259], [-12.25, 4.739, 16.623], [-1.02, 6.262, 16.893], [-3.352, 7.556, 17.251], [-5.437, 9.168, 16.974], [-7.721, 4.615, 16.158], [-1.182, 8.955, 16.846], [-3.2, 5.11, 16.201], [-8.48, 6.15, 19.26], [-10.714, 7.538, 19.353], [-4.036, 6.105, 19.324], [-6.238, 7.508, 18.936], [-8.454, 8.931, 19.341], [-10.733, 4.876, 19.302], [-12.976, 6.181, 19.317], [-1.763, 7.562, 19.308], [-4.033, 8.952, 19.363], [-6.277, 4.804, 19.313], [-12.945, 8.975, 18.966], [-1.786, 4.794, 19.254], [-9.981, 6.174, 21.616], [-12.219, 7.55, 21.616], [-5.505, 6.174, 21.616], [-7.743, 7.55, 21.616], [-9.981, 8.927, 21.616], [-12.219, 4.797, 21.616], [-1.029, 6.174, 21.616], [-3.267, 7.55, 21.616], [-5.505, 8.927, 21.616], [-7.743, 4.797, 21.616], [-1.029, 8.927, 21.616], [-3.267, 4.797, 21.616], [-8.489, 6.174, 23.987], [-10.727, 7.55, 23.987], [-4.013, 6.174, 23.987], [-6.251, 7.55, 23.987], [-8.489, 8.927, 23.987], [-10.727, 4.797, 23.987], [-12.965, 6.174, 23.987], [-1.775, 7.55, 23.987], [-4.013, 8.927, 23.987], [-6.251, 4.797, 23.987], [-12.965, 8.927, 23.987], [-1.775, 4.797, 23.987]]}, "structure_relaxed_by_DFT": {"cell_angstrom": [[0.0, 5.508, 0.0], [-13.428, 0.0, 0.0], [0.0, 0.0, 29.487]], "elements": ["O", "O", "La", "O", "Ga", "Ga", "O", "La", "O", "O", "O", "O", "La", "O", "Ga", "Ga", "O", "La", "O", "O", "O", "O", "La", "O", "Ga", "Ga", "O", "La", "O", "O", "O", "O", "La", "O", "Ga", "Ga", "O", "La", "O", "O", "O", "O", "La", "O", "Ga", "Ga", "O", "La", "O", "O", "O", "O", "La", "O", "Ga", "Ga", "O", "La", "O", "O", "Zn", "Zn", "Zn", "Zn", "Zn", "Zn", "Zn", "Zn", "Zn", "Zn", "Zn", "Zn", "Zn", "Zn", "Zn", "Zn", "Zn", "Zn", "Zn", "Zn", "Zn", "Zn", "Zn", "Zn", "Zn", "Zn", "Zn", "Zn", "Zn", "Zn", "Zn", "Zn", "Zn", "Zn", "Zn", "Zn", "Zn", "Zn", "Zn", "Zn", "Zn", "Zn", "Zn", "Zn", "Zn", "Zn", "Zn", "Zn"], "positions_angstrom": [[-12.5, 0.548, 5.5], [-5.732, 4.667, 5.714], [-1.047, 5.444, 6.384], [-7.574, 2.326, 6.558], [-11.152, 5.506, 6.522], [-4.421, 0.019, 6.577], [-0.87, 3.146, 6.55], [-7.69, 0.042, 6.486], [-3.196, 1.364, 6.61], [-9.814, 4.277, 6.776], [-10.318, 1.453, 7.332], [-3.433, 4.195, 7.437], [-12.398, 2.671, 7.899], [-5.589, 0.497, 8.012], [-2.248, 2.703, 7.809], [-8.956, 2.759, 7.796], [-12.283, 5.054, 8.016], [-5.59, 2.873, 7.903], [-1.051, 1.226, 8.467], [-7.623, 4.105, 8.588], [-8.114, 1.268, 8.983], [-1.228, 4.042, 9.093], [-10.095, 0.018, 9.54], [-3.394, 2.343, 9.405], [-6.724, 0.02, 9.611], [-0.018, 5.489, 9.59], [-10.064, 3.145, 9.445], [-3.258, 5.47, 9.649], [-12.252, 1.498, 10.022], [-5.337, 4.251, 10.165], [-5.858, 1.506, 10.563], [-12.372, 4.231, 10.681], [-7.922, 2.752, 10.983], [-1.13, 0.355, 11.157], [-11.188, 2.754, 11.081], [-4.47, 2.758, 11.05], [-7.768, 5.146, 11.25], [-1.06, 2.752, 11.135], [-9.963, 1.332, 11.568], [-3.112, 3.992, 11.687], [-3.563, 1.272, 12.035], [-10.078, 4.079, 12.136], [-5.634, 0.067, 12.72], [-12.255, 2.34, 12.771], [-2.21, -0.05, 12.805], [-8.934, 5.577, 12.797], [-5.553, 3.22, 12.751], [-12.302, 5.468, 12.811], [-7.84, 1.623, 13.176], [-0.944, 4.098, 13.237], [-1.273, 1.455, 13.666], [-7.835, 4.317, 14.04], [-3.382, 2.668, 14.073], [-10.203, 0.473, 14.191], [-6.746, 2.744, 14.205], [-0.074, 2.818, 14.322], [-3.486, 5.041, 14.192], [-10.084, 2.837, 14.149], [-5.467, 1.474, 14.684], [-12.115, 4.031, 14.76], [-9.947, 5.968, 16.28], [-12.126, 7.389, 16.947], [-5.528, 6.267, 16.574], [-7.836, 7.489, 16.912], [-9.933, 8.958, 17.211], [-12.213, 4.73, 16.634], [-1.025, 6.229, 16.871], [-3.313, 7.582, 17.19], [-5.442, 9.126, 16.949], [-7.719, 4.688, 16.176], [-1.139, 8.969, 16.88], [-3.218, 5.079, 16.203], [-8.487, 6.144, 19.231], [-10.698, 7.514, 19.274], [-4.034, 6.12, 19.25], [-6.223, 7.522, 19.027], [-8.434, 8.939, 19.269], [-10.729, 4.85, 19.241], [-12.965, 6.149, 19.204], [-1.744, 7.549, 19.239], [-4.023, 8.974, 19.28], [-6.269, 4.823, 19.199], [-12.931, 8.947, 19.048], [-1.792, 4.806, 19.236], [-9.977, 6.171, 21.543], [-12.215, 7.548, 21.543], [-5.501, 6.171, 21.543], [-7.739, 7.548, 21.543], [-9.977, 8.924, 21.543], [-12.215, 4.794, 21.543], [-1.025, 6.171, 21.543], [-3.263, 7.548, 21.543], [-5.501, 8.924, 21.543], [-7.739, 4.794, 21.543], [-1.025, 8.924, 21.543], [-3.263, 4.794, 21.543], [-8.485, 6.171, 23.914], [-10.723, 7.547, 23.914], [-4.009, 6.171, 23.914], [-6.247, 7.547, 23.914], [-8.485, 8.924, 23.914], [-10.723, 4.794, 23.914], [-12.961, 6.171, 23.914], [-1.771, 7.547, 23.914], [-4.009, 8.924, 23.914], [-6.247, 4.794, 23.914], [-12.961, 8.924, 23.914], [-1.771, 4.794, 23.914]]}, "run_times": ["search of a film's placings with PET-MAD (108 atoms): 137 s on 16 vCPUs (AMD EPYC).", "r²SCAN+rVV10 relaxation of a slab, 5 runs (48 to 108 atoms): 34 to 535 s each on 16 vCPUs (AMD EPYC, Intel Xeon).", "r²SCAN+rVV10 levels of a slab (108 atoms): 151 s on 16 vCPUs (Intel Xeon)."]}